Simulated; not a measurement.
{"formula": "RbMnPuCl6", "space_group": "P-31c", "property": "relaxed structure and formation energy", "method": {"name": "r²SCAN+U+rVV10 (U = 1.7 eV on Mn)", "program": "dft", "known_error": "On oxides and halides with a U in our tests, it missed measured formation enthalpies by 0.03 eV per atom and volumes by 2% on average."}, "notes": ["A learned potential took the relaxation's first steps, and DFT finished it. No distortion of lower symmetry was looked for, except any that an order of spins or orbitals brings, so the crystal may be unstable against one.", "The values with spin–orbit coupling rest on a further run, with no atom moved and the spins started along c. All the others leave it out. With Pa to Cm we haven't tested the coupling's effect on the formation energy against measurement, and it can differ much between functionals and between programs.", "The hull is built from a list of measured and predicted phases of these elements, in the same method. Most of those were relaxed by a learned potential and then loosely by DFT, which in a few left the potential's cell as it was.", "The energies of the metals with a U, and of O₂, F₂ and Cl₂, each have a shift that is fitted to measured formation enthalpies.", "The density takes Pu's mass number as 244.", "Our list of phases has no other structure of this formula, so none was compared.", "A partly filled 5f shell has several states in r²SCAN, and a calculation can end in one that is up to 0.1 eV per atom above the lowest, with another gap and another ranking of the magnetic orders.", "The moments on plutonium are the spins alone, without the orbital moment, which opposes the spin and is usually as large or larger. The real moments on plutonium, and their order, may be quite different, or they may vanish. With five 5f electrons plutonium's real moment is about 1 μB at most, and with six it is zero, so a larger spin here doesn't mean a larger real moment.", "Plutonium has no stable isotope, so this crystal is radioactive.", "Whether the band gap is direct is left open, since the calculated cell, of 36 atoms, is nearly 2 copies of a smaller one, whose bands it folds together. r²SCAN puts the filled 5f levels of plutonium too high and the empty ones too low, so the real gap may be much wider than r²SCAN's, as it was by 1.5 to 2 eV in our tests of three dioxides.", "With spin–orbit coupling a gap in r²SCAN+U+rVV10 is usually too narrow, so it needn't be nearer the real one than the gap without.", "r²SCAN+U+rVV10 can choose the wrong magnetic order, or give one to a crystal that really has none."], "caution": "Some of these results are doubtful; see the notes after them.", "structure": {"cell": {"a": 6.883, "c": 13.811}, "sites": [["Rb", "2b", 0, 0, 0], ["Mn", "2c", "1/3", "2/3", 0.25], ["Pu", "2d", "2/3", "1/3", 0.25], ["Cl", "12i", 0.0196, 0.382, 0.1421]], "relaxed_in": "r²SCAN+U+rVV10 (U = 1.7 eV on Mn)", "before_relaxation": {"source": "a calculated one from the Alexandria database", "space_group": "P-31c", "cell": {"a": 6.953, "c": 14.438}, "sites": [["Rb", "2b", 0, 0, 0], ["Mn", "2c", "1/3", "2/3", 0.25], ["Pu", "2d", "2/3", "1/3", 0.25], ["Cl", "12i", 0.0196, 0.3829, 0.1477]]}}, "values": {"formation_energy_eV_per_atom": -2.101, "energy_above_hull_meV_per_atom": 53, "band_gap_eV": 1.05, "density_g_per_cm3": 3.5, "volume_Å3_per_atom": 31.48, "magnetic_order": "ferrimagnetic", "kind_of_order_is_decided_in_this_method": true, "net_moment_μB_per_formula_unit": 0.0, "formation_energy_with_spin_orbit_eV_per_atom": -2.09, "band_gap_with_spin_orbit_eV": 0.92, "dimensions_of_bonding": 3, "is_polar": false, "nearest_neighbours_Å": {"Mn–Cl": 2.55, "Pu–Cl": 2.72, "Rb–Cl": 3.23}, "neighbours": {"Rb": "6 Cl at 3.23 Å [RbCl₆ octahedron, angles 87 to 93°]", "Mn": "6 Cl at 2.55 Å [MnCl₆ octahedron, angles 86 to 96°]", "Pu": "6 Cl at 2.72 Å [PuCl₆ octahedron, angles 79 to 96°]", "Cl": "1 Mn at 2.55 Å, 1 Pu at 2.72 Å and 1 Rb at 3.23 Å"}, "shortest_distances_of_other_pairs_Å": {"Mn–Pu": 3.97}, "lowest_mixture_of_other_formulas": [{"formula": "RbMnCl3", "space_group": "P6_3/mmc", "share_of_atoms": 0.556, "formation_energy_eV_per_atom": -1.933, "structure_is_from": "the Materials Project"}, {"formula": "PuCl3", "space_group": "P6_3/m", "share_of_atoms": 0.444, "formation_energy_eV_per_atom": -2.43, "structure_is_from": "the Materials Project"}], "energy_above_that_mixture_meV_per_atom": 53}, "notes_on_the_results": {"notes": ["Through its 6 Cl, Mn shares edges with 3 Pu. Through its 6 Cl, Pu shares edges with 3 Mn. That count leaves out Rb.", "The formation energy is relative to bcc Rb, Mn's fitted energy, distorted δ-Pu (not its usual form, antiferromagnetic in r²SCAN+rVV10, unlike the real metal) and Cl₂'s fitted energy.", "A distortion to a lower symmetry strains the crystal by up to 0.3% and shifts atoms by up to 0.07 Å, which is averaged out in the structure that is given.", "Occupations of the d shells' natural orbitals, out of 1 for each spin, with U = 1.7 eV on Mn: Mn, majority 1.00 × 3, 0.99 × 2 and minority 0.09 × 2, 0.02 × 3.", "Its band edges weren't searched for again with spin–orbit coupling, so its gap with that may be too wide."]}, "run_times": {"relaxation_and_ground_state": ["The learned potential PET-OMat, first guess at the structure, which DFT may not use (18 atoms): 9 s on 4 vCPUs (AMD EPYC).", "r²SCAN+U+rVV10 single point, 30 runs (spin-polarised): from 22 s (18 atoms, 32 k-points) to 14 min (36 atoms, 32 k-points) on 16 vCPUs, summing to 82 min.", "r²SCAN+U+rVV10 single point (18 atoms, 32 k-points, spin-polarised, light settings): 33 s on 4 vCPUs (AMD EPYC).", "r²SCAN+U+rVV10 search for the lowest filling of the orbitals (18 atoms, 9 k-points, spin-polarised, light settings): 9.5 min on 4 vCPUs (AMD EPYC).", "r²SCAN+U+rVV10 relaxation, 8 runs (spin-polarised): from 4.6 min (18 atoms, 75 k-points, 8 steps) to 56 min (36 atoms, 8 k-points, 11 steps) on 16 vCPUs, summing to 3.0 h.", "r²SCAN+U+rVV10 relaxation, with its SCF unconverged (36 atoms, 8 k-points, spin-polarised): 4.3 min on 16 vCPUs (AMD EPYC).", "r²SCAN+U+rVV10 single point with band energies, 3 runs (36 atoms, spin-polarised): from 3.8 min (6 k-points, bands at 13 k-points) to 11 min (32 k-points, bands at 20 k-points) on 16 vCPUs (Intel Xeon), summing to 25 min.", "r²SCAN+U+rVV10+SOC single point with band energies (36 atoms, 6 k-points, bands at 13 k-points): 25 min on 32 vCPUs (Intel Xeon).", "Together these used 91 vCPU-hours."]}}